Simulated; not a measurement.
{"material": "amorphous Dy₂Hf₂O₇ on GaN", "family": "amorphous insulators on GaN and silicon carbide", "design": {"channel": "GaN", "host": "Hf", "guest": "Dy", "share": 0.5, "nitrogen": 0}, "what": "one periodic stack of amorphous Dy₂Hf₂O₇ and GaN(0001), with two interfaces", "formula": "Dy18Ga120Hf18H18N120O72", "method": "Quenched from the melt with the learned potential PET-MAD, and partly relaxed in r²SCAN (our DFT code) with the channel's inner planes held. The barriers use this stack's line-up, HSE06 edges for the channel, and dielectric-dependent PBE0 edges for the vibrating glass. The channel is two mirrored halves, whose backs are capped with hydrogen and face each other across a gap.", "check_against_measurements": {"summary": "Barriers for holes were compared with 18 photoemission values from three groups, mostly of simple oxides on GaN. A change of insulator within one group's values was 0.63 eV off, against 1.03 eV for predicting no change, but among the metal oxides alone it was hardly better than predicting no change. Barriers for electrons failed the same check (1.6 eV off, no better than no change), and oxynitrides, the interface's own dipole and the other properties are unchecked.", "properties": {"barrier for holes": {"bar": "missed, with an error in a change of 0.63 eV, where 0.5 was allowed and predicting no change gives 1.03", "least_change_taken_as_resolved": "0.65 eV"}}, "failed": {"barrier for electrons": "an error in a change of 1.63 eV, against a bar of 0.50 and 1.60 for predicting no change"}}, "known_limit": "Against 12 measured cases on GaN and SiC, ten of this method's conduction edges were within about 0.8 eV, as often high as low. MgO's was about 3 eV too low, and that of an oxide of Al and Ti 1.5 eV too high. So a change in the barrier for electrons between insulators was no better than predicting none. Where our DFT code holds a lanthanide's 4f shell in the core, it uses pslibrary's PAW files with an added f projector. That projector was set by agreement with VASP, so a repeat in VASP isn't wholly independent.", "caveats": ["The learned potential treated Dy as Y. DFT has Dy with its 4f shell in the core, so the edges leave out any 4f levels.", "By our own rule, a cell is partly crystallised if its cations' strongest Bragg peak is over half a perfect crystal's. Glassy ones have 0.15 to 0.4 of it, and some lie between.", "The hybrid's gaps of these glasses can miss those of real films by about 2 eV either way. Silica's is 9.9 eV against a measured 8.9 (Afanas'ev and Stesmans, 2000), and MgO's barriers on GaN are 2.3 eV for holes and 0.1 for electrons, against a measured 1.2 and 2.8 (Supardan and colleagues, 2019)."], "against_photoemission": "This very pair wasn't compared. In the check's HfO₂ on GaN, the barrier for holes is 0.31 eV above the median of 2 series of measurements (whose values span 1.3 eV). This design may miss by another amount.", "quench_ps": 13.8, "partly_crystallised": false, "strongest_bragg_peak_of_the_cations": 0.228, "barriers_ev": {"electrons": 1.847, "holes": 1.069}, "r2scan_gap_at_one_k_point_ev": 2.304, "largest_force_left_ev_angstrom": 0.101, "structure_from_learned_potential": {"lattice_angstrom": [[9.567, 5.524, 0.0], [-9.567, 5.524, 0.0], [0.0, 0.0, 44.999]], "sites_fractional": [["Ga", 0.998, 0.5021, 0.6236], ["Ga", 0.1673, 0.842, 0.6196], ["Ga", 0.9933, 0.0026, 0.623], ["Ga", 0.1662, 0.3358, 0.6154], ["Ga", 0.3306, 0.6746, 0.6249], ["Ga", 0.3347, 0.1731, 0.6236], ["Ga", 0.5027, 0.506, 0.6255], ["Ga", 0.6629, 0.8353, 0.6238], ["Ga", 0.5002, 0.0044, 0.6235], ["Ga", 0.6602, 0.3357, 0.6254], ["Ga", 0.8339, 0.6715, 0.6238], ["Ga", 0.8283, 0.1718, 0.6262], ["N", 0.1637, 0.6698, 0.6089], ["N", 0.3377, 0.0091, 0.6084], ["N", 0.1646, 0.1679, 0.6083], ["N", 0.3336, 0.5064, 0.6109], ["N", 0.4976, 0.8361, 0.6091], ["N", 0.4976, 0.3396, 0.6093], ["N", 0.6658, 0.6704, 0.6092], ["N", 0.8279, 0.0054, 0.6104], ["N", 0.6658, 0.1723, 0.6095], ["N", 0.8301, 0.5008, 0.6105], ["N", 0.9968, 0.838, 0.6081], ["N", 0.9973, 0.334, 0.6093], ["Ga", 0.1664, 0.6665, 0.5657], ["Ga", 0.3352, 0.0019, 0.5653], ["Ga", 0.1666, 0.1648, 0.5648], ["Ga", 0.3363, 0.5033, 0.5657], ["Ga", 0.5001, 0.8341, 0.566], ["Ga", 0.5004, 0.3344, 0.5662], ["Ga", 0.6668, 0.6672, 0.5662], ["Ga", 0.832, 0.0008, 0.5665], ["Ga", 0.6665, 0.1677, 0.5664], ["Ga", 0.8322, 0.4998, 0.5666], ["Ga", 0.9987, 0.8333, 0.5653], ["Ga", 0.9971, 0.3328, 0.5652], ["N", 0.0, 0.5, 0.5516], ["N", 0.1667, 0.8333, 0.5516], ["N", 0.0, 0.0, 0.5516], ["N", 0.1667, 0.3333, 0.5516], ["N", 0.3333, 0.6667, 0.5516], ["N", 0.3333, 0.1667, 0.5516], ["N", 0.5, 0.5, 0.5516], ["N", 0.6667, 0.8333, 0.5516], ["N", 0.5, 0.0, 0.5516], ["N", 0.6667, 0.3333, 0.5516], ["N", 0.8333, 0.6667, 0.5516], ["N", 0.8333, 0.1667, 0.5516], ["Ga", 0.0, 0.5, 0.5081], ["Ga", 0.1667, 0.8333, 0.5081], ["Ga", 0.0, 0.0, 0.5081], ["Ga", 0.1667, 0.3333, 0.5081], ["Ga", 0.3333, 0.6667, 0.5081], ["Ga", 0.3333, 0.1667, 0.5081], ["Ga", 0.5, 0.5, 0.5081], ["Ga", 0.6667, 0.8333, 0.5081], ["Ga", 0.5, 0.0, 0.5081], ["Ga", 0.6667, 0.3333, 0.5081], ["Ga", 0.8333, 0.6667, 0.5081], ["Ga", 0.8333, 0.1667, 0.5081], ["N", 0.1667, 0.6667, 0.4939], ["N", 0.3333, 1.0, 0.4939], ["N", 0.1667, 0.1667, 0.4939], ["N", 0.3333, 0.5, 0.4939], ["N", 0.5, 0.8333, 0.4939], ["N", 0.5, 0.3333, 0.4939], ["N", 0.6667, 0.6667, 0.4939], ["N", 0.8333, 1.0, 0.4939], ["N", 0.6667, 0.1667, 0.4939], ["N", 0.8333, 0.5, 0.4939], ["N", 0.0, 0.8333, 0.4939], ["N", 1.0, 0.3333, 0.4939], ["Ga", 0.1667, 0.6667, 0.4504], ["Ga", 0.3333, 1.0, 0.4504], ["Ga", 0.1667, 0.1667, 0.4504], ["Ga", 0.3333, 0.5, 0.4504], ["Ga", 0.5, 0.8333, 0.4504], ["Ga", 0.5, 0.3333, 0.4504], ["Ga", 0.6667, 0.6667, 0.4504], ["Ga", 0.8333, 1.0, 0.4504], ["Ga", 0.6667, 0.1667, 0.4504], ["Ga", 0.8333, 0.5, 0.4504], ["Ga", 0.0, 0.8333, 0.4504], ["Ga", 1.0, 0.3333, 0.4504], ["N", 0.0, 0.5, 0.4361], ["N", 0.1667, 0.8333, 0.4361], ["N", 0.0, 0.0, 0.4361], ["N", 0.1667, 0.3333, 0.4361], ["N", 0.3333, 0.6667, 0.4361], ["N", 0.3333, 0.1667, 0.4361], ["N", 0.5, 0.5, 0.4361], ["N", 0.6667, 0.8333, 0.4361], ["N", 0.5, 0.0, 0.4361], ["N", 0.6667, 0.3333, 0.4361], ["N", 0.8333, 0.6667, 0.4361], ["N", 0.8333, 0.1667, 0.4361], ["Ga", 0.0, 0.5, 0.3926], ["Ga", 0.1667, 0.8333, 0.3926], ["Ga", 0.0, 0.0, 0.3926], ["Ga", 0.1667, 0.3333, 0.3926], ["Ga", 0.3333, 0.6667, 0.3926], ["Ga", 0.3333, 0.1667, 0.3926], ["Ga", 0.5, 0.5, 0.3926], ["Ga", 0.6667, 0.8333, 0.3926], ["Ga", 0.5, 0.0, 0.3926], ["Ga", 0.6667, 0.3333, 0.3926], ["Ga", 0.8333, 0.6667, 0.3926], ["Ga", 0.8333, 0.1667, 0.3926], ["N", 0.1667, 0.6667, 0.3784], ["N", 0.3333, 1.0, 0.3784], ["N", 0.1667, 0.1667, 0.3784], ["N", 0.3333, 0.5, 0.3784], ["N", 0.5, 0.8333, 0.3784], ["N", 0.5, 0.3333, 0.3784], ["N", 0.6667, 0.6667, 0.3784], ["N", 0.8333, 1.0, 0.3784], ["N", 0.6667, 0.1667, 0.3784], ["N", 0.8333, 0.5, 0.3784], ["N", 0.0, 0.8333, 0.3784], ["N", 1.0, 0.3333, 0.3784], ["H", 0.3333, 1.0, 0.3558], ["H", 0.1667, 0.1667, 0.3558], ["H", 0.3333, 0.5, 0.3558], ["H", 0.5, 0.8333, 0.3558], ["H", 0.6667, 0.6667, 0.3558], ["H", 0.6667, 0.1667, 0.3558], ["H", 0.8333, 0.5, 0.3558], ["H", 0.0, 0.8333, 0.3558], ["H", 1.0, 0.3333, 0.3558], ["Ga", 0.9981, 0.4908, 0.0012], ["Ga", 0.1672, 0.8284, 0.9987], ["Ga", 0.0067, 0.002, 0.9998], ["Ga", 0.1722, 0.3332, 0.0081], ["Ga", 0.3373, 0.6719, 0.9991], ["Ga", 0.3387, 0.1647, 0.9983], ["Ga", 0.5044, 0.4993, 0.9994], ["Ga", 0.6713, 0.8315, 0.9999], ["Ga", 0.5146, 0.0082, 0.9981], ["Ga", 0.6733, 0.3365, 0.0017], ["Ga", 0.839, 0.6664, 0.9955], ["Ga", 0.8389, 0.1634, 0.0014], ["N", 0.1668, 0.6614, 0.0141], ["N", 0.3379, 0.9974, 0.0126], ["N", 0.1743, 0.1668, 0.0149], ["N", 0.3385, 0.5038, 0.0139], ["N", 0.506, 0.8365, 0.0138], ["N", 0.5021, 0.332, 0.014], ["N", 0.6726, 0.6641, 0.0131], ["N", 0.8381, 0.997, 0.0148], ["N", 0.6759, 0.171, 0.0152], ["N", 0.838, 0.505, 0.0144], ["N", 0.0022, 0.8324, 0.0128], ["N", 0.0039, 0.3283, 0.0162], ["Ga", 0.1671, 0.6665, 0.0573], ["Ga", 0.3342, 0.9992, 0.0565], ["Ga", 0.1676, 0.1646, 0.0586], ["Ga", 0.3362, 0.5029, 0.0582], ["Ga", 0.5011, 0.8345, 0.0571], ["Ga", 0.4997, 0.333, 0.0573], ["Ga", 0.6687, 0.6666, 0.0568], ["Ga", 0.8338, 0.9991, 0.0578], ["Ga", 0.6671, 0.1667, 0.058], ["Ga", 0.8338, 0.5019, 0.0575], ["Ga", 0.9995, 0.8319, 0.0566], ["Ga", 0.9988, 0.3327, 0.0593], ["N", 0.0, 0.5, 0.0719], ["N", 0.1667, 0.8333, 0.0719], ["N", 0.0, 0.0, 0.0719], ["N", 0.1667, 0.3333, 0.0719], ["N", 0.3333, 0.6667, 0.0719], ["N", 0.3333, 0.1667, 0.0719], ["N", 0.5, 0.5, 0.0719], ["N", 0.6667, 0.8333, 0.0719], ["N", 0.5, 0.0, 0.0719], ["N", 0.6667, 0.3333, 0.0719], ["N", 0.8333, 0.6667, 0.0719], ["N", 0.8333, 0.1667, 0.0719], ["Ga", 0.0, 0.5, 0.1154], ["Ga", 0.1667, 0.8333, 0.1154], ["Ga", 0.0, 0.0, 0.1154], ["Ga", 0.1667, 0.3333, 0.1154], ["Ga", 0.3333, 0.6667, 0.1154], ["Ga", 0.3333, 0.1667, 0.1154], ["Ga", 0.5, 0.5, 0.1154], ["Ga", 0.6667, 0.8333, 0.1154], ["Ga", 0.5, 0.0, 0.1154], ["Ga", 0.6667, 0.3333, 0.1154], ["Ga", 0.8333, 0.6667, 0.1154], ["Ga", 0.8333, 0.1667, 0.1154], ["N", 0.1667, 0.6667, 0.1297], ["N", 0.3333, 1.0, 0.1297], ["N", 0.1667, 0.1667, 0.1297], ["N", 0.3333, 0.5, 0.1297], ["N", 0.5, 0.8333, 0.1297], ["N", 0.5, 0.3333, 0.1297], ["N", 0.6667, 0.6667, 0.1297], ["N", 0.8333, 1.0, 0.1297], ["N", 0.6667, 0.1667, 0.1297], ["N", 0.8333, 0.5, 0.1297], ["N", 0.0, 0.8333, 0.1297], ["N", 1.0, 0.3333, 0.1297], ["Ga", 0.1667, 0.6667, 0.1731], ["Ga", 0.3333, 1.0, 0.1731], ["Ga", 0.1667, 0.1667, 0.1731], ["Ga", 0.3333, 0.5, 0.1731], ["Ga", 0.5, 0.8333, 0.1731], ["Ga", 0.5, 0.3333, 0.1731], ["Ga", 0.6667, 0.6667, 0.1731], ["Ga", 0.8333, 1.0, 0.1731], ["Ga", 0.6667, 0.1667, 0.1731], ["Ga", 0.8333, 0.5, 0.1731], ["Ga", 0.0, 0.8333, 0.1731], ["Ga", 1.0, 0.3333, 0.1731], ["N", 0.0, 0.5, 0.1874], ["N", 0.1667, 0.8333, 0.1874], ["N", 0.0, 0.0, 0.1874], ["N", 0.1667, 0.3333, 0.1874], ["N", 0.3333, 0.6667, 0.1874], ["N", 0.3333, 0.1667, 0.1874], ["N", 0.5, 0.5, 0.1874], ["N", 0.6667, 0.8333, 0.1874], ["N", 0.5, 0.0, 0.1874], ["N", 0.6667, 0.3333, 0.1874], ["N", 0.8333, 0.6667, 0.1874], ["N", 0.8333, 0.1667, 0.1874], ["Ga", 0.0, 0.5, 0.2309], ["Ga", 0.1667, 0.8333, 0.2309], ["Ga", 0.0, 0.0, 0.2309], ["Ga", 0.1667, 0.3333, 0.2309], ["Ga", 0.3333, 0.6667, 0.2309], ["Ga", 0.3333, 0.1667, 0.2309], ["Ga", 0.5, 0.5, 0.2309], ["Ga", 0.6667, 0.8333, 0.2309], ["Ga", 0.5, 0.0, 0.2309], ["Ga", 0.6667, 0.3333, 0.2309], ["Ga", 0.8333, 0.6667, 0.2309], ["Ga", 0.8333, 0.1667, 0.2309], ["N", 0.1667, 0.6667, 0.2451], ["N", 0.3333, 1.0, 0.2451], ["N", 0.1667, 0.1667, 0.2451], ["N", 0.3333, 0.5, 0.2451], ["N", 0.5, 0.8333, 0.2451], ["N", 0.5, 0.3333, 0.2451], ["N", 0.6667, 0.6667, 0.2451], ["N", 0.8333, 1.0, 0.2451], ["N", 0.6667, 0.1667, 0.2451], ["N", 0.8333, 0.5, 0.2451], ["N", 0.0, 0.8333, 0.2451], ["N", 1.0, 0.3333, 0.2451], ["H", 0.3333, 1.0, 0.2678], ["H", 0.1667, 0.1667, 0.2678], ["H", 0.3333, 0.5, 0.2678], ["H", 0.5, 0.8333, 0.2678], ["H", 0.6667, 0.6667, 0.2678], ["H", 0.6667, 0.1667, 0.2678], ["H", 0.8333, 0.5, 0.2678], ["H", 0.0, 0.8333, 0.2678], ["H", 1.0, 0.3333, 0.2678], ["O", 0.2404, 0.7524, 0.8374], ["O", 0.1899, 0.694, 0.8985], ["O", 0.6411, 0.5256, 0.7195], ["Hf", 0.6368, 0.1762, 0.6922], ["O", 0.0849, 0.2167, 0.8962], ["O", 0.5172, 0.5156, 0.6663], ["O", 0.2884, 0.3985, 0.7254], ["O", 0.6776, 0.339, 0.9608], ["O", 0.5032, 0.6955, 0.7189], ["O", 0.3575, 0.2539, 0.8944], ["Hf", 0.7924, 0.7997, 0.8233], ["Dy", 0.1408, 0.702, 0.6896], ["O", 0.5653, 0.4545, 0.7751], ["O", 0.9264, 0.6393, 0.8884], ["Hf", 0.9343, 0.1787, 0.8639], ["O", 0.8487, 0.2804, 0.8452], ["Dy", 0.746, 0.4466, 0.7515], ["Dy", 0.3567, 0.9895, 0.7509], ["O", 0.3111, 0.1781, 0.6642], ["O", 0.3052, 0.7826, 0.7732], ["O", 0.1785, 0.8741, 0.6596], ["O", 0.0184, 0.4997, 0.6639], ["Dy", 0.1169, 0.8347, 0.8703], ["O", 0.0254, 0.0317, 0.9598], ["Hf", 0.1446, 0.0061, 0.6835], ["Hf", 0.1431, 0.22, 0.7425], ["O", 0.9737, 0.0239, 0.7641], ["O", 0.2818, 0.9754, 0.9022], ["O", 0.5759, 0.0271, 0.8457], ["Hf", 0.812, 0.6998, 0.912], ["O", 0.9606, 0.4327, 0.9629], ["O", 0.9832, 0.8989, 0.9031], ["Dy", 0.1387, 0.0633, 0.8114], ["O", 0.5091, 0.0636, 0.7885], ["O", 0.7398, 0.3885, 0.7978], ["Hf", 0.5762, 0.4325, 0.8178], ["O", 0.1513, 0.9198, 0.7756], ["O", 0.8969, 0.3866, 0.9076], ["Hf", 0.7876, 0.0267, 0.752], ["O", 0.0713, 0.8433, 0.7133], ["Dy", 0.8444, 0.9884, 0.9339], ["O", 0.2572, 0.0343, 0.8434], ["Hf", 0.3107, 0.6662, 0.8702], ["O", 0.9829, 0.8504, 0.8313], ["Hf", 0.2671, 0.347, 0.8732], ["O", 0.2073, 0.4825, 0.8482], ["Dy", 0.0251, 0.5981, 0.9325], ["O", 0.337, 0.8284, 0.7164], ["O", 0.65, 0.0128, 0.7183], ["Hf", 0.6897, 0.6818, 0.6891], ["O", 0.3519, 0.5278, 0.8957], ["O", 0.7996, 0.3357, 0.7168], ["Dy", 0.498, 0.6641, 0.9322], ["O", 0.3366, 0.1709, 0.9576], ["O", 0.8027, 0.7417, 0.7831], ["Hf", 0.6919, 0.1988, 0.8119], ["O", 0.9996, 0.0198, 0.6634], ["O", 0.5079, 0.7526, 0.846], ["O", 0.7001, 0.6083, 0.8384], ["O", 0.8263, 0.2103, 0.6664], ["Dy", 0.6021, 0.6576, 0.7582], ["Dy", 0.1741, 0.0803, 0.9233], ["Dy", 0.5168, 0.3414, 0.9325], ["O", 0.9472, 0.6394, 0.7587], ["O", 0.5436, 0.0377, 0.9576], ["O", 0.6976, 0.7963, 0.9008], ["O", 0.1011, 0.5257, 0.719], ["O", 0.8147, 0.9796, 0.8457], ["O", 0.8561, 0.6627, 0.9529], ["O", 0.408, 0.5932, 0.786], ["Dy", 0.771, 0.4154, 0.8756], ["O", 0.466, 0.8268, 0.9002], ["Dy", 0.1072, 0.6786, 0.7942], ["O", 0.7932, 0.8148, 0.7258], ["Dy", 0.4695, 0.8539, 0.8068], ["O", 0.6568, 0.5097, 0.9016], ["O", 0.6155, 0.2323, 0.9046], ["Dy", 0.2911, 0.6047, 0.7437], ["O", 0.1585, 0.8016, 0.9583], ["Hf", 0.6345, 0.9128, 0.8739], ["O", 0.3309, 0.7056, 0.665], ["O", 0.5908, 0.2885, 0.8424], ["Dy", 0.3574, 0.8816, 0.9355], ["Dy", 0.4426, 0.115, 0.87], ["O", 0.2179, 0.2628, 0.7835], ["O", 0.5224, 0.0072, 0.6647], ["Hf", 0.4979, 0.8387, 0.6915], ["Hf", 0.9641, 0.3521, 0.6978], ["O", 0.7808, 0.0879, 0.8981], ["O", 0.1029, 0.2205, 0.838], ["O", 0.6424, 0.8156, 0.665], ["O", 0.6816, 0.8207, 0.9593], ["O", 0.8345, 0.6857, 0.6643], ["O", 0.3508, 0.6927, 0.9584], ["O", 0.6548, 0.8718, 0.7805], ["O", 0.2266, 0.1232, 0.7217], ["O", 0.3879, 0.3888, 0.8341], ["Hf", 0.9645, 0.8308, 0.7508], ["Hf", 0.2453, 0.4322, 0.807], ["O", 0.1324, 0.4957, 0.7843], ["O", 0.4948, 0.4982, 0.9586], ["O", 0.7985, 0.1647, 0.7801], ["O", 0.8366, 0.147, 0.9605], ["Hf", 0.7627, 0.2494, 0.9366], ["Dy", 0.4413, 0.3379, 0.6994], ["O", 0.9683, 0.2007, 0.7237], ["O", 0.5048, 0.1865, 0.7215], ["O", 0.6168, 0.308, 0.6653]]}, "structure_after_r2scan": {"lattice_angstrom": [[9.567, 5.524, 0.0], [-9.567, 5.524, 0.0], [0.0, 0.0, 44.999]], "sites_fractional": [["Ga", 0.9976, 0.5012, 0.6238], ["Ga", 0.1666, 0.8412, 0.6198], ["Ga", 0.9928, 0.0016, 0.6234], ["Ga", 0.1656, 0.3349, 0.6159], ["Ga", 0.3298, 0.6736, 0.6249], ["Ga", 0.3337, 0.1717, 0.6238], ["Ga", 0.5016, 0.5041, 0.6256], ["Ga", 0.6623, 0.8337, 0.6239], ["Ga", 0.4996, 0.0032, 0.6235], ["Ga", 0.6592, 0.3342, 0.6255], ["Ga", 0.8331, 0.6701, 0.6244], ["Ga", 0.8277, 0.171, 0.6261], ["N", 0.1631, 0.6694, 0.6089], ["N", 0.3369, 0.0079, 0.6085], ["N", 0.1639, 0.1669, 0.6085], ["N", 0.3332, 0.5056, 0.6107], ["N", 0.4974, 0.8353, 0.6091], ["N", 0.4965, 0.338, 0.6093], ["N", 0.6654, 0.6692, 0.6094], ["N", 0.8275, 0.0044, 0.6105], ["N", 0.6651, 0.1712, 0.6095], ["N", 0.8295, 0.4999, 0.6106], ["N", 0.996, 0.8371, 0.6084], ["N", 0.9969, 0.3334, 0.6093], ["Ga", 0.1664, 0.6667, 0.5658], ["Ga", 0.3352, 0.0018, 0.5655], ["Ga", 0.1666, 0.1648, 0.565], ["Ga", 0.3362, 0.5031, 0.5658], ["Ga", 0.5001, 0.834, 0.5661], ["Ga", 0.5001, 0.3342, 0.5663], ["Ga", 0.6668, 0.6671, 0.5664], ["Ga", 0.8319, 0.0007, 0.5666], ["Ga", 0.6664, 0.1675, 0.5665], ["Ga", 0.832, 0.4998, 0.5668], ["Ga", 0.9984, 0.8332, 0.5655], ["Ga", 0.9972, 0.3328, 0.5653], ["N", 0.0, 0.5, 0.5516], ["N", 0.1667, 0.8333, 0.5516], ["N", 0.0, 0.0, 0.5516], ["N", 0.1667, 0.3333, 0.5516], ["N", 0.3333, 0.6667, 0.5516], ["N", 0.3333, 0.1667, 0.5516], ["N", 0.5, 0.5, 0.5516], ["N", 0.6667, 0.8333, 0.5516], ["N", 0.5, 0.0, 0.5516], ["N", 0.6667, 0.3333, 0.5516], ["N", 0.8333, 0.6667, 0.5516], ["N", 0.8333, 0.1667, 0.5516], ["Ga", 0.0, 0.5, 0.5081], ["Ga", 0.1667, 0.8333, 0.5081], ["Ga", 0.0, 0.0, 0.5081], ["Ga", 0.1667, 0.3333, 0.5081], ["Ga", 0.3333, 0.6667, 0.5081], ["Ga", 0.3333, 0.1667, 0.5081], ["Ga", 0.5, 0.5, 0.5081], ["Ga", 0.6667, 0.8333, 0.5081], ["Ga", 0.5, 0.0, 0.5081], ["Ga", 0.6667, 0.3333, 0.5081], ["Ga", 0.8333, 0.6667, 0.5081], ["Ga", 0.8333, 0.1667, 0.5081], ["N", 0.1667, 0.6667, 0.4939], ["N", 0.3333, 1.0, 0.4939], ["N", 0.1667, 0.1667, 0.4939], ["N", 0.3333, 0.5, 0.4939], ["N", 0.5, 0.8333, 0.4939], ["N", 0.5, 0.3333, 0.4939], ["N", 0.6667, 0.6667, 0.4939], ["N", 0.8333, 1.0, 0.4939], ["N", 0.6667, 0.1667, 0.4939], ["N", 0.8333, 0.5, 0.4939], ["N", 0.0, 0.8333, 0.4939], ["N", 1.0, 0.3333, 0.4939], ["Ga", 0.1667, 0.6667, 0.4504], ["Ga", 0.3333, 1.0, 0.4504], ["Ga", 0.1667, 0.1667, 0.4504], ["Ga", 0.3333, 0.5, 0.4504], ["Ga", 0.5, 0.8333, 0.4504], ["Ga", 0.5, 0.3333, 0.4504], ["Ga", 0.6667, 0.6667, 0.4504], ["Ga", 0.8333, 1.0, 0.4504], ["Ga", 0.6667, 0.1667, 0.4504], ["Ga", 0.8333, 0.5, 0.4504], ["Ga", 0.0, 0.8333, 0.4504], ["Ga", 1.0, 0.3333, 0.4504], ["N", 0.0, 0.5, 0.4361], ["N", 0.1667, 0.8333, 0.4361], ["N", 0.0, 0.0, 0.4361], ["N", 0.1667, 0.3333, 0.4361], ["N", 0.3333, 0.6667, 0.4361], ["N", 0.3333, 0.1667, 0.4361], ["N", 0.5, 0.5, 0.4361], ["N", 0.6667, 0.8333, 0.4361], ["N", 0.5, 0.0, 0.4361], ["N", 0.6667, 0.3333, 0.4361], ["N", 0.8333, 0.6667, 0.4361], ["N", 0.8333, 0.1667, 0.4361], ["Ga", 0.0, 0.5, 0.3926], ["Ga", 0.1667, 0.8333, 0.3926], ["Ga", 0.0, 0.0, 0.3926], ["Ga", 0.1667, 0.3333, 0.3926], ["Ga", 0.3333, 0.6667, 0.3926], ["Ga", 0.3333, 0.1667, 0.3926], ["Ga", 0.5, 0.5, 0.3926], ["Ga", 0.6667, 0.8333, 0.3926], ["Ga", 0.5, 0.0, 0.3926], ["Ga", 0.6667, 0.3333, 0.3926], ["Ga", 0.8333, 0.6667, 0.3926], ["Ga", 0.8333, 0.1667, 0.3926], ["N", 0.1667, 0.6667, 0.3784], ["N", 0.3333, 1.0, 0.3784], ["N", 0.1667, 0.1667, 0.3784], ["N", 0.3333, 0.5, 0.3784], ["N", 0.5, 0.8333, 0.3784], ["N", 0.5, 0.3333, 0.3784], ["N", 0.6667, 0.6667, 0.3784], ["N", 0.8333, 1.0, 0.3784], ["N", 0.6667, 0.1667, 0.3784], ["N", 0.8333, 0.5, 0.3784], ["N", 0.0, 0.8333, 0.3784], ["N", 1.0, 0.3333, 0.3784], ["H", 0.3333, 1.0, 0.3558], ["H", 0.1667, 0.1667, 0.3558], ["H", 0.3333, 0.5, 0.3558], ["H", 0.5, 0.8333, 0.3558], ["H", 0.6667, 0.6667, 0.3558], ["H", 0.6667, 0.1667, 0.3558], ["H", 0.8333, 0.5, 0.3558], ["H", 0.0, 0.8333, 0.3558], ["H", 1.0, 0.3333, 0.3558], ["Ga", 0.9958, 0.4882, 0.0012], ["Ga", 0.1651, 0.8257, 0.9987], ["Ga", 0.0041, 0.9995, 0.9996], ["Ga", 0.1699, 0.331, 0.0077], ["Ga", 0.3351, 0.6684, 0.9989], ["Ga", 0.3356, 0.1617, 0.9985], ["Ga", 0.5024, 0.4965, 0.9994], ["Ga", 0.6686, 0.8283, 0.9994], ["Ga", 0.5111, 0.0051, 0.9981], ["Ga", 0.6711, 0.3336, 0.0017], ["Ga", 0.8373, 0.664, 0.9962], ["Ga", 0.8362, 0.1603, 0.001], ["N", 0.165, 0.6586, 0.014], ["N", 0.3356, 0.9949, 0.0128], ["N", 0.1715, 0.1646, 0.0148], ["N", 0.3367, 0.5011, 0.0139], ["N", 0.5039, 0.8337, 0.0136], ["N", 0.5002, 0.3294, 0.0141], ["N", 0.6707, 0.6618, 0.0132], ["N", 0.8353, 0.9942, 0.0146], ["N", 0.6736, 0.168, 0.015], ["N", 0.8357, 0.502, 0.0146], ["N", 0.0008, 0.8305, 0.013], ["N", 0.0012, 0.3251, 0.0161], ["Ga", 0.1668, 0.6661, 0.0572], ["Ga", 0.3338, 0.9989, 0.0565], ["Ga", 0.1673, 0.1644, 0.0584], ["Ga", 0.3358, 0.5026, 0.0581], ["Ga", 0.501, 0.8343, 0.0569], ["Ga", 0.4997, 0.3326, 0.0573], ["Ga", 0.6684, 0.6664, 0.0567], ["Ga", 0.8333, 0.9988, 0.0575], ["Ga", 0.6668, 0.1663, 0.0578], ["Ga", 0.8334, 0.5015, 0.0575], ["Ga", 0.9995, 0.8319, 0.0566], ["Ga", 0.9985, 0.3323, 0.0591], ["N", 0.0, 0.5, 0.0719], ["N", 0.1667, 0.8333, 0.0719], ["N", 0.0, 0.0, 0.0719], ["N", 0.1667, 0.3333, 0.0719], ["N", 0.3333, 0.6667, 0.0719], ["N", 0.3333, 0.1667, 0.0719], ["N", 0.5, 0.5, 0.0719], ["N", 0.6667, 0.8333, 0.0719], ["N", 0.5, 0.0, 0.0719], ["N", 0.6667, 0.3333, 0.0719], ["N", 0.8333, 0.6667, 0.0719], ["N", 0.8333, 0.1667, 0.0719], ["Ga", 0.0, 0.5, 0.1154], ["Ga", 0.1667, 0.8333, 0.1154], ["Ga", 0.0, 0.0, 0.1154], ["Ga", 0.1667, 0.3333, 0.1154], ["Ga", 0.3333, 0.6667, 0.1154], ["Ga", 0.3333, 0.1667, 0.1154], ["Ga", 0.5, 0.5, 0.1154], ["Ga", 0.6667, 0.8333, 0.1154], ["Ga", 0.5, 0.0, 0.1154], ["Ga", 0.6667, 0.3333, 0.1154], ["Ga", 0.8333, 0.6667, 0.1154], ["Ga", 0.8333, 0.1667, 0.1154], ["N", 0.1667, 0.6667, 0.1297], ["N", 0.3333, 1.0, 0.1297], ["N", 0.1667, 0.1667, 0.1297], ["N", 0.3333, 0.5, 0.1297], ["N", 0.5, 0.8333, 0.1297], ["N", 0.5, 0.3333, 0.1297], ["N", 0.6667, 0.6667, 0.1297], ["N", 0.8333, 1.0, 0.1297], ["N", 0.6667, 0.1667, 0.1297], ["N", 0.8333, 0.5, 0.1297], ["N", 0.0, 0.8333, 0.1297], ["N", 1.0, 0.3333, 0.1297], ["Ga", 0.1667, 0.6667, 0.1731], ["Ga", 0.3333, 1.0, 0.1731], ["Ga", 0.1667, 0.1667, 0.1731], ["Ga", 0.3333, 0.5, 0.1731], ["Ga", 0.5, 0.8333, 0.1731], ["Ga", 0.5, 0.3333, 0.1731], ["Ga", 0.6667, 0.6667, 0.1731], ["Ga", 0.8333, 1.0, 0.1731], ["Ga", 0.6667, 0.1667, 0.1731], ["Ga", 0.8333, 0.5, 0.1731], ["Ga", 0.0, 0.8333, 0.1731], ["Ga", 1.0, 0.3333, 0.1731], ["N", 0.0, 0.5, 0.1874], ["N", 0.1667, 0.8333, 0.1874], ["N", 0.0, 0.0, 0.1874], ["N", 0.1667, 0.3333, 0.1874], ["N", 0.3333, 0.6667, 0.1874], ["N", 0.3333, 0.1667, 0.1874], ["N", 0.5, 0.5, 0.1874], ["N", 0.6667, 0.8333, 0.1874], ["N", 0.5, 0.0, 0.1874], ["N", 0.6667, 0.3333, 0.1874], ["N", 0.8333, 0.6667, 0.1874], ["N", 0.8333, 0.1667, 0.1874], ["Ga", 0.0, 0.5, 0.2309], ["Ga", 0.1667, 0.8333, 0.2309], ["Ga", 0.0, 0.0, 0.2309], ["Ga", 0.1667, 0.3333, 0.2309], ["Ga", 0.3333, 0.6667, 0.2309], ["Ga", 0.3333, 0.1667, 0.2309], ["Ga", 0.5, 0.5, 0.2309], ["Ga", 0.6667, 0.8333, 0.2309], ["Ga", 0.5, 0.0, 0.2309], ["Ga", 0.6667, 0.3333, 0.2309], ["Ga", 0.8333, 0.6667, 0.2309], ["Ga", 0.8333, 0.1667, 0.2309], ["N", 0.1667, 0.6667, 0.2451], ["N", 0.3333, 1.0, 0.2451], ["N", 0.1667, 0.1667, 0.2451], ["N", 0.3333, 0.5, 0.2451], ["N", 0.5, 0.8333, 0.2451], ["N", 0.5, 0.3333, 0.2451], ["N", 0.6667, 0.6667, 0.2451], ["N", 0.8333, 1.0, 0.2451], ["N", 0.6667, 0.1667, 0.2451], ["N", 0.8333, 0.5, 0.2451], ["N", 0.0, 0.8333, 0.2451], ["N", 1.0, 0.3333, 0.2451], ["H", 0.3333, 1.0, 0.2678], ["H", 0.1667, 0.1667, 0.2678], ["H", 0.3333, 0.5, 0.2678], ["H", 0.5, 0.8333, 0.2678], ["H", 0.6667, 0.6667, 0.2678], ["H", 0.6667, 0.1667, 0.2678], ["H", 0.8333, 0.5, 0.2678], ["H", 0.0, 0.8333, 0.2678], ["H", 1.0, 0.3333, 0.2678], ["O", 0.2342, 0.742, 0.8377], ["O", 0.1883, 0.6842, 0.8986], ["O", 0.6346, 0.5192, 0.7196], ["Hf", 0.6356, 0.1741, 0.692], ["O", 0.0795, 0.207, 0.8959], ["O", 0.513, 0.5103, 0.6663], ["O", 0.2852, 0.3956, 0.7257], ["O", 0.6722, 0.3317, 0.9609], ["O", 0.5006, 0.6892, 0.7178], ["O", 0.3531, 0.2444, 0.8944], ["Hf", 0.7972, 0.7763, 0.8289], ["Dy", 0.1411, 0.6998, 0.6897], ["O", 0.5624, 0.4524, 0.7754], ["O", 0.9229, 0.6337, 0.8894], ["Hf", 0.9288, 0.1665, 0.8634], ["O", 0.8406, 0.2667, 0.8454], ["Dy", 0.7334, 0.4328, 0.7506], ["Dy", 0.3501, 0.9826, 0.7509], ["O", 0.3083, 0.174, 0.6643], ["O", 0.2946, 0.7754, 0.7729], ["O", 0.1759, 0.8719, 0.6598], ["O", 0.0202, 0.4991, 0.6638], ["Dy", 0.1179, 0.8225, 0.8708], ["O", 0.0201, 0.0262, 0.9597], ["Hf", 0.1434, 0.0029, 0.684], ["Hf", 0.1406, 0.2149, 0.7424], ["O", 0.9715, 0.0199, 0.7623], ["O", 0.2772, 0.9665, 0.9029], ["O", 0.5697, 0.0132, 0.8449], ["Hf", 0.8091, 0.6931, 0.9131], ["O", 0.9572, 0.4274, 0.9631], ["O", 0.9771, 0.8918, 0.9036], ["Dy", 0.1304, 0.0526, 0.8116], ["O", 0.5005, 0.0522, 0.7883], ["O", 0.7234, 0.3677, 0.7964], ["Hf", 0.57, 0.4154, 0.8174], ["O", 0.1443, 0.9114, 0.7761], ["O", 0.8899, 0.3825, 0.9077], ["Hf", 0.7834, 0.0202, 0.7505], ["O", 0.0719, 0.8404, 0.7146], ["Dy", 0.8401, 0.981, 0.9331], ["O", 0.2504, 0.0297, 0.8445], ["Hf", 0.3076, 0.6549, 0.8696], ["O", 0.9883, 0.8263, 0.8317], ["Hf", 0.2621, 0.3359, 0.8725], ["O", 0.2033, 0.4718, 0.8477], ["Dy", 0.0213, 0.5913, 0.9322], ["O", 0.3362, 0.8226, 0.7167], ["O", 0.6494, 0.0116, 0.7165], ["Hf", 0.6831, 0.6747, 0.6892], ["O", 0.3478, 0.5172, 0.8952], ["O", 0.7989, 0.3328, 0.7162], ["Dy", 0.4938, 0.6535, 0.9313], ["O", 0.3293, 0.1648, 0.958], ["O", 0.7942, 0.7588, 0.7868], ["Hf", 0.6848, 0.1838, 0.8115], ["O", 0.9993, 0.0178, 0.6639], ["O", 0.5026, 0.7391, 0.8455], ["O", 0.7091, 0.5773, 0.8404], ["O", 0.8261, 0.2089, 0.6663], ["Dy", 0.5992, 0.6554, 0.7585], ["Dy", 0.1695, 0.073, 0.9229], ["Dy", 0.5098, 0.3317, 0.9325], ["O", 0.9252, 0.6324, 0.7614], ["O", 0.5363, 0.0302, 0.9577], ["O", 0.6928, 0.785, 0.8999], ["O", 0.0962, 0.5245, 0.7197], ["O", 0.8146, 0.9622, 0.8462], ["O", 0.855, 0.6571, 0.954], ["O", 0.404, 0.5923, 0.7862], ["Dy", 0.7625, 0.4105, 0.8753], ["O", 0.4629, 0.8177, 0.8997], ["Dy", 0.0999, 0.6746, 0.7946], ["O", 0.7885, 0.8059, 0.7263], ["Dy", 0.4631, 0.8397, 0.8051], ["O", 0.6532, 0.5037, 0.9031], ["O", 0.6097, 0.2255, 0.9046], ["Dy", 0.2892, 0.6023, 0.7434], ["O", 0.1564, 0.7955, 0.9585], ["Hf", 0.6286, 0.9012, 0.8728], ["O", 0.3284, 0.7037, 0.6649], ["O", 0.585, 0.2739, 0.8426], ["Dy", 0.3538, 0.8711, 0.9352], ["Dy", 0.4384, 0.1029, 0.8701], ["O", 0.2127, 0.2541, 0.7836], ["O", 0.519, 0.0042, 0.6645], ["Hf", 0.4977, 0.8364, 0.6915], ["Hf", 0.9641, 0.3508, 0.6978], ["O", 0.7743, 0.0769, 0.8972], ["O", 0.0975, 0.2096, 0.8379], ["O", 0.6413, 0.8124, 0.6649], ["O", 0.6779, 0.8137, 0.9588], ["O", 0.8313, 0.6806, 0.6648], ["O", 0.348, 0.6833, 0.9582], ["O", 0.6282, 0.8662, 0.7734], ["O", 0.2299, 0.1222, 0.722], ["O", 0.3843, 0.3799, 0.8337], ["Hf", 0.9582, 0.8254, 0.7513], ["Hf", 0.2422, 0.4263, 0.8063], ["O", 0.1292, 0.4918, 0.7845], ["O", 0.4909, 0.4913, 0.9588], ["O", 0.796, 0.1526, 0.7805], ["O", 0.8299, 0.1394, 0.9602], ["Hf", 0.7572, 0.2433, 0.9363], ["Dy", 0.4369, 0.3331, 0.7], ["O", 0.9687, 0.2003, 0.7232], ["O", 0.5081, 0.1883, 0.722], ["O", 0.6149, 0.3059, 0.6651]]}, "definitions": "The barrier for holes is the channel's valence edge less the insulator's, and that for electrons is the insulator's conduction edge less the channel's. By our own rule, the glass's valence edge passes over one filled level for every 20 anions, which in oxides usually puts it 0.2 to 0.7 eV under the highest, and with nitrogen can put it further. Its conduction edge passes over up to as many empty levels that are spread over fewer than ten atoms.", "run_times": ["r²SCAN and HSE06 on the channel's crystal in our DFT code (4 atoms): 11 s on 16 vCPUs (Intel Xeon).", "melt, quench and vibrations of the glass with PET-MAD, 6 runs (99 atoms): 1,688 to 2,262 s each on 4 vCPUs (AMD EPYC).", "r²SCAN relaxation of the glass in our DFT code, 6 runs (99 atoms): 169 to 679 s each on 16 vCPUs (Intel Xeon).", "levels of the glass in our DFT code, once with HSE06 and twice with dielectric-dependent PBE0, 6 runs (99 atoms): 521 to 1,152 s each on 16 vCPUs (Intel Xeon).", "melt and quench of the insulator on the channel with PET-MAD, 10 runs (276 atoms): 483 to 1,301 s each on 16 vCPUs (AMD EPYC, Intel Xeon).", "r²SCAN relaxation of the stack in our DFT code, 10 runs (366 atoms): 375 to 997 s each on 16 vCPUs (Intel Xeon)."]}